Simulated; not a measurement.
{"formula": "KInW2O8", "space_group": "P-3m1", "property": "orbital make-up of the electronic states", "method": {"name": "r²SCAN, with Löwdin's projections of the states", "program": "our DFT code", "known_error": "In our tests on 61 crystals, our DFT code and VASP agreed within 0.05 eV on a centre and 1 point on a share nine times in ten, but another choice of orbitals often changes a share by 10 to 60% of itself, and typically moves a centre by 0.1 eV, or by 0.3 for an early metal's d and 0.7 for a metal's p."}, "notes": ["Our DFT code projects the states on free atoms' orbitals, made orthogonal by Löwdin's method, and our own script averages over energy, so counts and shares are approximate.", "A shell's centre is the mean energy of the middle 80% of its filled states, over all its element's atoms, and its marks are the means around their 10% and 90% points. Its count includes its share of the bonds, so a formally empty shell has one too.", "What a shell has below the lowest energy that is counted, as in the 2s bands of N, O and F, is left out, so its count can be short.", "Energies are from the valence-band top, and states are counted down to −12 eV, or −17 for K 3p and In 5s. A shell may have gaps between its marks, so its centre is a mean and needn't be a level. Weight in a distant band can pull a mark far out, and the centre too.", "The shares of the highest filled and the lowest empty state are means over any states that are degenerate with them. Those within 0.3 eV can differ, since a flatter band nearby can outweigh that state.", "The rest of the states lies in shells that aren't named, such as most elements' outer s, or in no orbital, as between the atoms. Most metals' empty p shells aren't projected on, so their neighbours' counts and shares take in part of that weight.", "These states are calculated without spin–orbit coupling, which would split In 5p and W 5d.", "The remaining notes are on the crystal's structure and ground state.", "A real form can lie above another if it is made at high pressure or temperature. DFT can also misrank two forms, as r²SCAN puts rutile above anatase, and hcp Co above bcc.", "In a wide-gap oxide of Ti, V, Nb, Ta, Mo or W, the gap in r²SCAN is typically 0 to 15% below the measured edge of absorption, by our tests."], "caution": "The crystal's structure or ground state is in some doubt; see the notes after the results.", "structure": {"cell": {"a": 5.853, "c": 7.198}, "sites": [["K", "1a", 0, 0, 0], ["In", "1b", 0, 0, 0.5], ["W", "2d", "1/3", "2/3", 0.2409], ["O", "2d", "1/3", "2/3", 0.9996], ["O", "6i", 0.1659, 0.8341, 0.3187]], "relaxed_in": "r²SCAN", "starting_structure": "a measured one from the Crystallography Open Database"}, "values": {"filled_shells": {"K 3p": {"electrons_per_atom": 6.0, "centre_eV": -10.69, "lower_mark_eV": -10.7, "upper_mark_eV": -10.6}, "In 5s": {"electrons_per_atom": 0.4, "centre_eV": -5.58, "lower_mark_eV": -5.7, "upper_mark_eV": -4.2}, "In 5p": {"electrons_per_atom": 0.7, "centre_eV": -3.8, "lower_mark_eV": -4.4, "upper_mark_eV": -1.2}, "W 5d": {"electrons_per_atom": 3.2, "centre_eV": -3.21, "lower_mark_eV": -4.4, "upper_mark_eV": -2.5}, "O 2p": {"electrons_per_atom": 4.8, "centre_eV": -1.71, "lower_mark_eV": -4.0, "upper_mark_eV": -0.3}}, "shares_within_0.3_eV_of_the_valence_band_top_percent": {"O 2p": 98, "the rest": 1}, "shares_within_0.3_eV_of_the_conduction_band_bottom_percent": {"W 5d": 43, "O 2p": 19, "In 5s": 18, "In 5p": 1, "the rest": 18}, "shares_of_the_highest_filled_state_percent": {"O 2p": 99, "the rest": 1}, "shares_of_the_lowest_empty_state_percent": {"W 5d": 47, "O 2p": 20, "In 5s": 17, "In 5p": 1, "the rest": 15}}, "ground_state": {"method": "r²SCAN", "program": "our DFT code", "energy_above_hull_meV_per_atom": 34, "magnetic_order": "none"}, "notes_on_the_results": {"notes": ["The highest energy at which K 3p holds most of the states is −10.63 eV, and the next band begins 4.90 eV above that.", "The remaining notes are on the crystal's structure and ground state.", "The crystal's relaxation began in space group P-3c1 with 24 atoms in the primitive cell, and ended within 0.03 Å of the higher symmetry of space group P-3m1.", "The crystal lies 34 meV per atom above another structure of this formula, one built by analogy in space group C2/c."]}, "run_times": {"this_property": ["Our DFT code, r²SCAN single point with density of states (12 atoms, 100 k-points, 968-point k-mesh for the density of states): 19 s on 16 vCPUs (AMD EPYC)."]}}